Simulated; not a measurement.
{"formula": "Sr6Ca2Mn3Fe5O24", "space_group": "P2", "property": "band gap", "method": {"name": "HSE06, without phonons or spin–orbit coupling", "program": "dft", "known_error": "In our tests HSE06 and r²SCAN disagreed on which magnets are half-metals, as on Co₂MnSi and Co₂FeSi, and we have no test of one spin's gap against measurement."}, "notes": ["HSE06 exaggerates a metal's splitting of the spins, and can make a half-metal of one that really has no such gap, or no moments.", "The calculation keeps the crystal's symmetry, so it could miss a gap that needs orbitals or charges to order, or atoms to pair.", "The remaining notes are on the crystal's structure and ground state.", "r²SCAN+U can choose the wrong magnetic order, or give one to a crystal that really has none."], "caution": "The crystal's structure or ground state is in some doubt; see the notes after the results.", "structure": {"cell": {"a": 7.611, "b": 7.659, "c": 7.637, "beta": 90.01}, "sites": [["Sr", "2e", 0.2498, 0, 0.2486], ["Sr", "2e", 0.25, 0.0002, 0.7518], ["Sr", "2e", 0.25, 0.5002, 0.7514], ["Ca", "2e", 0.2494, 0.5004, 0.2457], ["Mn", "1a", 0, 0.2519, 0], ["Mn", "1a", 0, 0.7484, 0], ["Mn", "1c", 0.5, 0.7486, 0], ["Fe", "1b", 0, 0.2517, 0.5], ["Fe", "1b", 0, 0.7481, 0.5], ["Fe", "1c", 0.5, 0.2518, 0], ["Fe", "1d", 0.5, 0.2519, 0.5], ["Fe", "1d", 0.5, 0.7481, 0.5], ["O", "1a", 0, 0.5007, 0], ["O", "1a", 0, 0.9997, 0], ["O", "1b", 0, 0.0013, 0.5], ["O", "1b", 0, 0.499, 0.5], ["O", "1c", 0.5, 0.5015, 0], ["O", "1c", 0.5, 0.9988, 0], ["O", "1d", 0.5, 0.0017, 0.5], ["O", "1d", 0.5, 0.4986, 0.5], ["O", "2e", 0.0255, 0.2573, 0.2486], ["O", "2e", -0.0229, 0.7499, 0.2462], ["O", "2e", 0.2487, 0.2508, -0.0201], ["O", "2e", 0.2495, 0.7432, 0.027], ["O", "2e", 0.2504, 0.7432, 0.4744], ["O", "2e", 0.2526, 0.2501, 0.5218], ["O", "2e", 0.4751, 0.2571, 0.2527], ["O", "2e", 0.522, 0.75, 0.2487]], "relaxed_in": "r²SCAN+U (U = 1.7 eV on Mn and 2.5 eV on Fe)", "starting_structure": "a calculated one from the Materials Project"}, "values": {"band_gap_eV": 0.0, "gap_of_one_spin_eV": 1.85, "sizes_of_the_largest_moments_within_atomic_spheres_μB": {"Fe": 3.57, "Mn": 2.76}}, "ground_state": {"method": "r²SCAN+U", "program": "dft", "energy_above_hull_meV_per_atom": 30, "band_gap_eV": 0.0, "magnetic_order": "ferrimagnetic", "kind_of_order_is_decided_in_this_method": false}, "notes_on_the_results": {"notes": ["It is a half-metal in HSE06: the minority spin has a gap of 1.85 eV, with the Fermi level about 0.6 eV above the gap's lower edge.", "In r²SCAN+U it is a half-metal too.", "The remaining notes are on the crystal's structure and ground state.", "The magnetic order is undecided, since the lowest states are too close to rank with confidence.", "The crystal comes out as a metal with its U, which suits insulators: a U favours moments, and an order of charges or orbitals that would open a gap can be missed."]}, "run_times": {"this_property": ["HSE06 single point with band energies, 2 runs (40 atoms, 36 k-points, bands at 12 k-points, spin-polarised): 4.7 to 5.4 min each on 32 vCPUs (AMD EPYC).", "PBEsol+U single point, 6 runs (40 atoms, 8 k-points, spin-polarised): 28 to 92 s each on 4 vCPUs, summing to 6.9 min.", "PBEsol+U search for the lowest filling of the orbitals (40 atoms, 8 k-points, spin-polarised, light settings): 83 s on 4 vCPUs (Intel Xeon).", "Together these used 5.9 vCPU-hours."]}}